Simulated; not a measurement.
{"film": "amorphous GeO₂", "guest": "Mg", "method": "Plane-wave PAW DFT in our DFT code, at Γ, in fixed periodic cells with one added atom of the guest. Many starts were proposed by a learned potential, and r²SCAN found every structure here, with a cutoff of 330 eV, coarse grids and a held total spin. Energies are single points at those structures, with a free spin and the program's search for lower electronic states, in r²SCAN, r²SCAN+rVV10 and PBEsol at 570 eV, and in HSE06 and DD-PBE0 at 510 eV. (The cutoffs are smooth, and the program's warnings quote their upper ends, 10% higher.) Another method may prefer another site, spin or path than r²SCAN's. DD-PBE0 is PBE0 with 1/ε∞ of exact exchange, here 0.4. A full shell with a wide gap was tested for a magnetic state only in r²SCAN. There is no spin–orbit coupling, and no thermal or zero-point term. A cell's highest filled and lowest empty Kohn–Sham levels are given where they lie at the guest, shifted for its images, which can put them outside the gap.", "cells": "The film is modelled by 6 periodic cells, with no surface, which were chosen from 11 for a low energy and a wide gap. First the learned potential PET-MAD-S 1.6 quenched them from the melt at a median rate of about 60 K/ps, with springs to keep hot anions from pairing. r²SCAN, in an earlier build of our DFT code, then aged each by keeping whichever of over 100 local disturbances lowered it, and r²SCAN+rVV10 relaxed it to zero stress. This record uses 2 of them.", "check_against_measurements": "We found no measured energy of solution or charge level to check these against. Ten ions' bonds in silica, two silicate glasses and As₂Se₃ were a mean of 3.7% from those in X-ray absorption, and mostly too long, which missed our mark of 3%. The measured ions have compensating charges nearby, which these lack, and six are in a glass of another composition.", "known_errors": "Cells scatter by a median 0.14 eV, and in 10 trials another seed's first search moved the stablest energy by a mean of 0.15 eV (each about 6% of a typical one), and at worst by 0.65 eV. In cells four times as large, 9 energies at charge +1 moved by a mean of 0.02 eV (about 1%), 16 at +2 by 0.10 eV (2%), and 10 at higher charges by 0.25 eV (5%), and at worst by 0.53 eV. About a tenth of charged sites have a potential that is centred away from the guest, and can be further off. VASP's r²SCAN, at the same structures, differed from 21 energies of solution by a mean of 0.04 eV (1.5%). A search twice as hard found a site over 0.1 eV lower for 16 of 81 charges, and ended that much higher for 3. Real films have rarer and deeper sites, and other defects, than a few small cells do, and their density may differ.", "film_alone": {"atoms_in_a_cell": {"Ge": 36, "O": 72}, "density_g_per_cm3": 3.45, "r²SCAN_permittivity_at_Γ_as_a_median_of_three_cells": {"static": 5.12, "optical": 2.5}, "gap_at_Γ_eV": {"r²SCAN": 4.08, "r²SCAN+rVV10": 4.04, "PBEsol": 3.39, "HSE06": 5.33, "DD-PBE0": 7.73}}, "definitions": "An energy of solution is that of moving one atom from its own crystal (hcp Mg, relaxed in each semilocal method on a dense mesh), or from the vacuum, to the lowest site found in a cell. Any electrons go to or from the middle of that method's gap. A real contact sets another Fermi level, and each eV higher adds the charge × 1 eV, so a negative energy needn't mean that the metal dissolves. A charge is the whole cell's, and needn't be the guest's oxidation state. Its images are corrected by Kumagai and Oba's scheme. Charges from 0 to +2 were tried. A learned potential relaxed over 100 starts in a cell, in its voids and its bonds, and at each charge r²SCAN relaxed the lowest few and some others. The guest replaces no atom, so a slow reaction with the film could end lower. A charge has values only if r²SCAN leaves no loose electron, hole or spin in the film in at least half of the cells, though the film's own bonds may take up or give a pair of electrons. A level under 0 or over the gap lies in a band. Two of the film's atoms count as bonded up to 0.33 Å over their covalent radii's sum, unless both are Si, Ge, B or P and they share two or more N, O or C neighbours. A bond is listed as broken or made only if their distance also changes by over 0.5 Å, and a metal's contacts with metals, Si or Ge aren't listed.", "stablest_charge_at_mid-gap": {"r²SCAN": "+2", "r²SCAN+rVV10": "+2", "PBEsol": "+2", "HSE06": "+2", "DD-PBE0": "+2"}, "mean_charge_levels_over_the_valence_edge_eV": {"r²SCAN": {"+2/0": 2.28}, "r²SCAN+rVV10": {"+2/0": 2.29}, "PBEsol": {"+2/0": 1.95}, "HSE06": {"+2/0": 3.19}, "DD-PBE0": {"+2/0": 4.7}}, "methods_agree_on": {"the_stablest_charge": true, "the_sign_from_its_crystal": true, "the_sign_from_the_free_atom": true}, "by_charge": {"0": {"mean_from_its_crystal_eV": {"r²SCAN": -3.28, "r²SCAN+rVV10": -3.34, "PBEsol": -3.07}, "mean_from_the_free_atom_eV": {"r²SCAN": -4.99, "r²SCAN+rVV10": -5.16, "PBEsol": -4.79, "HSE06": -4.49, "DD-PBE0": -4.4}, "r²SCAN_lowest_sites": {"cell 1": {"film's_bonds_changed": {"broken": {"Ge–O": 1}}, "neighbours_Å": "O 1.86, O 2.03, O 2.07, O 2.11, O 2.26", "guest's_Bader_charge_e": 1.77, "cell's_moment_μB": 0, "highest_filled_level": {"over_the_film's_valence_edge_eV": 1.03, "share_on_the_guest": 0.01}}, "cell 2": {"from_its_crystal_eV": -3.28, "film's_bonds_changed": {"broken": {"Ge–O": 1}}, "neighbours_Å": "O 1.90, O 2.00, O 2.09, O 2.25, O 2.28, O 2.35", "guest's_Bader_charge_e": 1.77, "cell's_moment_μB": 0, "highest_filled_level": {"over_the_film's_valence_edge_eV": 0.92, "share_on_the_guest": 0.01}}}}}, "charges_with_no_value": {"+1": "In r²SCAN an electron lies in the film, away from the guest, in most or all of the cells."}, "run_times": ["the guest's starting places, by geometry alone, 2 runs: 30 to 31 s each on 4 vCPUs (Intel Xeon).", "relaxations with a learned potential, and not DFT, 12 runs (109 atoms): 7 to 28 s each on one shared H100.", "relaxations at each charge, in r²SCAN at the searches' cutoff, in our DFT code, 2 runs (109 atoms): 782 to 1,560 s each on 8 vCPUs (AMD EPYC, Intel Xeon).", "single points in r²SCAN, then r²SCAN+rVV10, then PBEsol, with the search for lower states, in our DFT code, 6 runs (108 to 109 atoms): 54 to 243 s each on 8 vCPUs (AMD EPYC, AMD EPYC 9755, Intel Xeon).", "single points in HSE06, then DD-PBE0, with the search for lower states, in our DFT code, 2 runs (108 atoms): 15 s each on one H200.", "single points in HSE06, then DD-PBE0, with the search for lower states, in our DFT code, 4 runs (109 atoms): 15 to 36 s each on one H100.", "relaxations of the film with the guest taken out, in r²SCAN at the searches' cutoff, in our DFT code, 2 runs (108 atoms): 223 to 1,297 s each on 4 vCPUs (AMD EPYC 9755, Intel Xeon).", "the free atom in r²SCAN, in our DFT code (1 atoms): 39 s on 8 vCPUs (AMD EPYC).", "the free atom in r²SCAN+rVV10, in our DFT code (1 atoms): 51 s on 8 vCPUs (AMD EPYC).", "the free atom in PBEsol, in our DFT code (1 atoms): 7 s on 8 vCPUs (AMD EPYC).", "the free atom in HSE06, in our DFT code (1 atoms): 27 s on 8 vCPUs (AMD EPYC).", "the free atom in DD-PBE0, in our DFT code (1 atoms): 34 s on 8 vCPUs (AMD EPYC).", "the guest's own crystal, relaxed in r²SCAN, in our DFT code (2 atoms): 18 s on 8 vCPUs (AMD EPYC).", "the guest's own crystal, relaxed in r²SCAN+rVV10, in our DFT code (2 atoms): 13 s on 8 vCPUs (AMD EPYC).", "the guest's own crystal, relaxed in PBEsol, in our DFT code (2 atoms): 9 s on 8 vCPUs (AMD EPYC)."]}